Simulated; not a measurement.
{"property": "how strain changes a point defect's energies", "host": "rock-salt TaC", "formula": "TaC", "defect": "Nb on a site of Ta", "symbol": "Nb_Ta", "method": "Plane-wave PAW DFT, in a supercell of 128 sites with 6×6×6 k-points, Methfessel–Paxton smearing of 0.2 eV and the defect's own symmetry, at 0 K and without vibrations, dispersion or spin–orbit coupling. It started on that site and was rattled and relaxed, and no other site was searched. PBEsol relaxed the atoms to 0.005 eV/Å without strain, and to 0.01 at each strain of the series. r²SCAN and RPBE each moved the atoms again, without strain. Each method has its own lattice and elastic constants, and its cutoff's middle is 390 eV in PBEsol, 450 eV in r²SCAN and 390 eV in RPBE. Each relaxed cell was searched for lower electronic states of that symmetry. A strained one starts from the unstrained structure and magnetic order, so another form may come lower under strain. Dipoles come from the stress less the perfect supercell's, averaged over the defect's own symmetry.", "known_error": "On about 4×4×4 k-points the main method (PBEsol, or RPBE in Fe, Co and Ni) missed 63 measured volumes of solutes and vacancies in elemental metals by just over 25% of their mean size on average, with every clear sign right, which narrowly fails a mark that was set beforehand. It was worst in iron and for both vacancies that were checked, whose contractions came out about twice the measured ones. No compound was checked. The series' departures from straight lines depend on the k-mesh, and are unsure.", "definitions": "Strain and stress are positive in tension. The conventional cell's a lies along x and its b in the plane of x and y, and tensors are listed as xx, yy, zz, yz, xz and xy. The elastic dipole is minus the formation energy's slope in the strain, with the atoms' chemical potentials fixed. The relaxation volume is that energy's slope in the pressure, where 1 Å³ is 6.24 meV/GPa. It's the crystal's change of volume at a fixed number of sites. An atom's listed neighbours are only its nearest, and may leave out bonds that are over about a tenth longer. Under biaxial strain the crystal is a film on the named plane with a free face, and under uniaxial stress a bar along the named direction with free sides, both by linear elasticity.", "notes": [], "host_crystal": {"space_group": "Fm-3m", "a_b_c_Å": {"PBEsol": [4.439, 4.439, 4.439], "r²SCAN": [4.462, 4.462, 4.462], "RPBE": [4.495, 4.495, 4.495]}, "volume_per_atom_Å3": {"PBEsol": 10.93, "r²SCAN": 11.1, "RPBE": 11.36}, "bulk_modulus_GPa": {"PBEsol": 341, "r²SCAN": 336, "RPBE": 310}, "elastic_constants_in_PBEsol_GPa": {"C11": 774, "C12": 125, "C44": 185}}, "structure_in_PBEsol": {"point_group_within_0.04_Å": "m-3m", "in_words": "One Nb has 6 C at 2.23 Å, and lies on a site of Ta, which in the perfect crystal has 6 neighbours at a mean 2.22 Å.", "nearest_atoms_Å": ["Nb 0.00 0.00 0.00", "C 2.23 0.00 0.00", "C 0.00 0.00 -2.23", "C 0.00 0.00 2.23", "C 0.00 -2.23 0.00", "C 0.00 2.23 0.00", "C -2.23 0.00 0.00"]}, "Bader_charges_and_volumes_in_PBEsol": "Nb +1.68 e and 10.9 Å³; the perfect host's C -1.86 e and 10.9 Å³; the perfect host's Ta +1.86 e and 10.9 Å³", "elastic_dipole_eV": {"PBEsol": [0.4, 0.4, 0.4, 0.0, 0.0, 0.0], "r²SCAN": [0.7, 0.7, 0.7, 0.0, 0.0, 0.0], "RPBE": [0.3, 0.3, 0.3, 0.0, 0.0, 0.0]}, "relaxation_volume_Å3": {"PBEsol": 0.2, "r²SCAN": 0.3, "RPBE": 0.2}, "slopes_of_the_formation_energy": {"meV_per_%_of_biaxial_strain": {"(0 0 1)": {"PBEsol": -6, "r²SCAN": -11, "RPBE": -5}}, "meV_per_%_of_strain_under_uniaxial_stress": {"[1 0 0]": {"PBEsol": -3, "r²SCAN": -5, "RPBE": -2}}}, "agreement_of_the_methods": "Each of the defect's volumes and slopes has 3 methods. Of the 1 that aren't close to zero, they agree on every sign, and their range is a median 56% of the largest size.", "series_in_PBEsol": {"hydrostatic_pressure": {"volume_change_%": [-1.5, 0.0, 1.5], "pressure_GPa": [5.29, 0.0, -4.95], "defect": {"change_in_formation_energy_meV": [5, 0, -6], "mean_distance_from_Nb_to_its_6_nearest_C_Å": [2.221, 2.232, 2.243]}}, "biaxial_strain_on_(0 0 1)": {"strain_%": [-2.0, -1.0, 0.0, 1.0, 2.0], "stress_GPa": [-19.39, -9.12, 0.0, 8.07, 15.18], "volume_change_per_unit_strain": 1.68, "defect": {"change_in_formation_energy_meV": [9, 5, 0, -7, -15], "mean_distance_from_Nb_to_its_6_nearest_C_Å": [2.206, 2.219, 2.232, 2.245, 2.258]}}, "uniaxial_stress_along_[1 0 0]": {"strain_%": [-1.0, 0.0, 1.0], "stress_GPa": [-7.78, 0.0, 7.0], "volume_change_per_unit_strain": 0.72, "defect": {"change_in_formation_energy_meV": [2, 0, -3], "mean_distance_from_Nb_to_its_6_nearest_C_Å": [2.227, 2.232, 2.238]}}}, "run_times": ["PBEsol relaxation, in the DFT code (128 atoms): 57 s on 32 vCPUs (Intel Xeon).", "PBEsol relaxation and search for lower states of the perfect supercell, in the DFT code (128 atoms): 142 s on 32 vCPUs (Intel Xeon).", "PBEsol relaxation and search for lower states, in the DFT code (128 atoms): 540 s on 32 vCPUs (AMD EPYC).", "PBEsol relaxations and searches for lower states under strain of the perfect supercell, in the DFT code, 3 runs (128 atoms): 517 to 1,836 s each on 32 vCPUs (AMD EPYC, Intel Xeon).", "PBEsol relaxations and searches for lower states under strain, in the DFT code, 3 runs (128 atoms): 1,127 to 7,340 s each on 32 vCPUs (AMD EPYC, Intel Xeon).", "r²SCAN relaxation and search for lower states of the perfect supercell, in the DFT code (128 atoms): 193 s on 32 vCPUs (AMD EPYC).", "r²SCAN relaxation and search for lower states, in the DFT code (128 atoms): 624 s on 32 vCPUs (AMD EPYC).", "RPBE relaxation and search for lower states of the perfect supercell, in the DFT code (128 atoms): 167 s on 32 vCPUs (Intel Xeon).", "RPBE relaxation and search for lower states, in the DFT code (128 atoms): 440 s on 32 vCPUs (AMD EPYC)."]}